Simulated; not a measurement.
{"formula": "Sr2Rh5As4", "space_group": "Fmmm", "property": "relaxed structure and formation energy", "method": {"name": "r²SCAN", "program": "dft", "known_error": "On compounds other than oxides and halides in our tests, it missed measured formation enthalpies by 0.06 eV per atom and volumes by 1.6% on average. Its competing phases and elements may have used any of our builds. Put on one zero, their energies agreed within 0.13 meV per atom in nine of ten, but about one magnetic run in fifty ended in another state."}, "notes": ["A learned potential took the relaxation's first steps, and DFT finished it. No distortion of lower symmetry was looked for, except any that an order of spins or orbitals brings, so the crystal may be unstable against one.", "The hull is built from a list of measured and predicted phases of these elements, in the same method. Most of those were relaxed by a learned potential and then loosely by DFT, which in a few left the potential's cell as it was.", "In our tests the cohesive energies of 22 transition metals missed by 0.4 eV per atom on average, and a compound carries its elements' errors in proportion.", "The states at the Fermi level are averaged over about 0.1 eV.", "A label such as Rh1 counts that element's sites, in the structure's order.", "The formation energy is relative to fcc Sr (ferromagnetic in r²SCAN, unlike the real metal; the moments lower that metal by about 8 meV per Sr atom), fcc Rh and black As (not its usual form).", "Our list of phases has no other structure of this formula, so none was compared."], "values": {"formation_energy_eV_per_atom": -0.761, "energy_above_hull_meV_per_atom": 71, "cohesive_energy_eV_per_atom": 4.6, "band_gap_eV": 0.0, "states_at_fermi_level_per_eV_per_atom": 0.48, "unenhanced_sommerfeld_coefficient_mJ_per_K2_per_mol_of_atoms": 1.12, "density_g_per_cm3": 7.81, "volume_Å3_per_atom": 19.12, "magnetic_order": "none", "dimensions_of_bonding": 3, "is_polar": false, "nearest_neighbours_Å": {"Rh–As": 2.46, "Sr–As": 3.28}, "neighbours": {"Sr": "8 As (4 at 3.28, 2 at 3.46 and 2 at 3.88 Å), 10 Rh (4 at 3.38, 2 at 3.42 and 4 at 3.51 Å) and 1 Sr at 3.88 Å", "Rh1": "4 As at 2.48 Å and 4 Rh at 2.93 Å [RhAs₄ square, angles 85 to 95°]", "Rh2": "4 As at 2.48 Å and 4 Rh (2 at 2.82 and 2 at 2.93 Å)", "Rh3": "4 As at 2.46 Å and 2 Rh at 2.82 Å [RhAs₄, with angles of 86, 110 and 137°]", "As": "5 Rh (2 at 2.46 and 3 at 2.48 Å) and 4 Sr (2 at 3.28, 1 at 3.46 and 1 at 3.88 Å)"}, "lowest_mixture_of_other_formulas": [{"formula": "Sr6Rh30As19", "space_group": "P3", "share_of_atoms": 0.455, "formation_energy_eV_per_atom": -0.72, "structure_is_from": "the Materials Project"}, {"formula": "SrRh2As2", "space_group": "I4/mmm", "share_of_atoms": 0.372, "formation_energy_eV_per_atom": -0.89, "structure_is_from": "the Materials Project"}, {"formula": "SrRhAs", "space_group": "P2_13", "share_of_atoms": 0.174, "formation_energy_eV_per_atom": -0.998, "structure_is_from": "OQMD"}], "energy_above_that_mixture_meV_per_atom": 71}, "structure": {"cell": {"a": 5.641, "b": 10.253, "c": 14.544}, "sites": [["Sr", "8i", 0, 0, 0.3668], ["Rh", "4a", 0, 0, 0], ["Rh", "8e", 0.25, 0.25, 0], ["Rh", "8f", 0.25, 0.25, 0.25], ["As", "16m", 0, 0.1627, 0.1263]], "relaxed_in": "r²SCAN", "before_relaxation": {"source": "a calculated one from the Alexandria database", "space_group": "Fmmm", "cell": {"a": 5.679, "b": 10.27, "c": 14.767}, "sites": [["Sr", "8i", 0, 0, 0.3683], ["Rh", "4a", 0, 0, 0], ["Rh", "8e", 0.25, 0.25, 0], ["Rh", "8f", 0.25, 0.25, 0.25], ["As", "16m", 0, 0.1631, 0.1262]]}}, "notes_on_the_results": {"notes": ["Through its 8 As, Sr shares faces with 2 Sr and 4 Rh, edges with 8 Sr and 7 Rh, and corners with 14 Rh. Through its 4 As, Rh1 shares edges with 6 Sr and 4 Rh, and corners with 4 Sr and 8 Rh (Rh–As–Rh 142°). Through its 4 As, Rh2 shares edges with 4 Sr and 6 Rh, and corners with 8 Sr and 4 Rh (Rh–As–Rh 137°). Through its 4 As, Rh3 shares faces with 4 Sr, edges with 4 Rh, and corners with 4 Sr and 8 Rh (Rh–As–Rh 137 to 142°).", "No lower state came from starting with parallel or opposed spins."]}, "run_times": {"relaxation_and_ground_state": ["The learned potential PET-MAD, first guess at the structure, which DFT may not use (11 atoms): 16 s on 4 vCPUs (AMD EPYC).", "r²SCAN single point, 6 runs (11 atoms): from 12 s (160 k-points, light settings) to 21 s (160 k-points, spin-polarised, light settings) on 4 vCPUs (AMD EPYC), summing to 1.8 min.", "r²SCAN single point, 5 runs: from 10 s (11 atoms, 480 k-points) to 28 s (22 atoms, 80 k-points, spin-polarised, light settings) on 16 vCPUs (AMD EPYC), summing to 94 s.", "r²SCAN relaxation (11 atoms, 240 k-points, 5 steps): 14 s on 16 vCPUs (AMD EPYC).", "r²SCAN single point with band energies (11 atoms, 240 k-points, bands at 195 k-points): 19 s on 16 vCPUs (AMD EPYC).", "Together these used 42 vCPU-minutes."]}}